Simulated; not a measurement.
{"formula": "K3Gd(PO4)2", "space_group": "P2_1/m", "property": "electric field gradients and quadrupole couplings", "method": {"name": "r²SCAN", "program": "dft", "known_error": "In our tests on 74 crystals, none a known magnet or with a U, 83 quadrupole couplings lay typically 10% from the measured ones, but small ones can be far off, and in four salts with nearly degenerate d orbitals Fe's Mössbauer splittings were mostly 1.6 to 3 times too large."}, "notes": ["The gradients are for atoms at rest. Vzz is the tensor's principal value of largest size. A coupling is the size of eQVzz/h, for the isotope's tabulated quadrupole moment Q (Stone, IAEA, INDC(NDS)-0833, 2021). A site's number counts its element's sites in the structure's order.", "Spin–orbit coupling is left out, which can move the gradients at and beside Gd. In our tests it moved some heavy elements' by next to nothing, and Bi's in Bi₂Se₃ by over half.", "The gradient at Gd is less sure than the known error says: in our tests on three metals, Gd's was 0.4 to 1.6 times the measured one.", "The gradients are those of the magnetic state, whose order, uneven filling of the orbitals or slight distortion can give a site a gradient or an asymmetry that the structure's symmetry forbids. Where it makes a site's atoms differ, the largest is given. An NQR line leaves out the hyperfine field of that order, which would split it.", "The remaining notes are on the crystal's structure and ground state.", "The gap in r²SCAN is typically 20 to 30% too narrow, by our tests.", "r²SCAN can choose the wrong magnetic order, or give one to a crystal that really has none."], "caution": "The crystal's structure or ground state is in some doubt; see the notes after the results.", "values": {"sites": {"K1": {"Vzz_1e21_V_per_m2": -2.11, "asymmetry": 0.05, "Vzz_axis": "at 14° to its shortest bond (to O)", "isotope": "39K", "quadrupole_coupling_size_MHz": 3.07, "highest_NQR_line_MHz": 1.54}, "K2": {"Vzz_1e21_V_per_m2": 1.97, "asymmetry": 0.41, "Vzz_axis": "at 37° to its shortest bond (to O)", "isotope": "39K", "quadrupole_coupling_size_MHz": 2.87, "highest_NQR_line_MHz": 1.47}, "K3": {"Vzz_1e21_V_per_m2": -1.13, "asymmetry": 0.09, "Vzz_axis": "at 15° to its shortest bond (to O)", "isotope": "39K", "quadrupole_coupling_size_MHz": 1.65, "highest_NQR_line_MHz": 0.826}, "Gd": {"Vzz_1e21_V_per_m2": -14.2, "asymmetry": 0.04, "isotope": "155Gd", "quadrupole_coupling_size_MHz": 437, "highest_NQR_line_MHz": 218}, "P1": {"Vzz_1e21_V_per_m2": -0.37, "asymmetry": 0.64}, "P2": {"Vzz_1e21_V_per_m2": -1.89, "asymmetry": 0.36}, "O1": {"Vzz_1e21_V_per_m2": 7.2, "asymmetry": 0.32, "isotope": "17O", "quadrupole_coupling_size_MHz": 4.46, "highest_NQR_line_MHz": 1.31}, "O2": {"Vzz_1e21_V_per_m2": 7.31, "asymmetry": 0.19, "isotope": "17O", "quadrupole_coupling_size_MHz": 4.53, "highest_NQR_line_MHz": 1.35}, "O3": {"Vzz_1e21_V_per_m2": 9.18, "asymmetry": 0.04, "isotope": "17O", "quadrupole_coupling_size_MHz": 5.68, "highest_NQR_line_MHz": 1.7}, "O4": {"Vzz_1e21_V_per_m2": 7.7, "asymmetry": 0.01, "isotope": "17O", "quadrupole_coupling_size_MHz": 4.76, "highest_NQR_line_MHz": 1.43}, "O5": {"Vzz_1e21_V_per_m2": 7.97, "asymmetry": 0.31, "isotope": "17O", "quadrupole_coupling_size_MHz": 4.93, "highest_NQR_line_MHz": 1.45}, "O6": {"Vzz_1e21_V_per_m2": 8.67, "asymmetry": 0.11, "isotope": "17O", "quadrupole_coupling_size_MHz": 5.37, "highest_NQR_line_MHz": 1.61}}}, "structure": {"cell": {"a": 7.394, "b": 5.634, "c": 9.44, "beta": 90.82}, "sites": [["K", "2e", 0.0059, 0.25, 0.1906], ["K", "2e", 0.299, 0.25, 0.918], ["K", "2e", 0.8642, 0.25, 0.5908], ["Gd", "2e", 0.5064, 0.25, 0.2904], ["P", "2e", 0.3104, 0.25, 0.5734], ["P", "2e", 0.7321, 0.25, 0.9116], ["O", "2e", 0.2164, 0.25, 0.4258], ["O", "2e", 0.515, 0.25, 0.546], ["O", "2e", 0.6744, 0.25, 0.0684], ["O", "2e", 0.9374, 0.25, 0.8984], ["O", "4f", 0.2562, 0.0264, 0.6578], ["O", "4f", 0.3471, 0.5266, 0.1627]], "relaxed_in": "r²SCAN", "starting_structure": "a measured one from the Crystallography Open Database"}, "ground_state": {"method": "r²SCAN", "program": "dft", "energy_above_hull_meV_per_atom": 0, "magnetic_order": "ferromagnetic", "kind_of_order_is_decided_in_this_method": false}, "notes_on_the_results": {"notes": ["The remaining notes are on the crystal's structure and ground state.", "The magnetic order is undecided, since the lowest states are too close to rank with confidence."]}, "run_times": {"this_property": ["r²SCAN single point with electric field gradients (28 atoms, 96 k-points, spin-polarised): 52 s on 16 vCPUs (AMD EPYC)."]}}